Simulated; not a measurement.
{"formula": "YOF", "space_group": "Pnma", "property": "spin–orbit splittings at the band edges", "method": {"name": "r²SCAN with spin–orbit coupling", "program": "dft", "known_error": "In our tests on 11 semiconductors with no atom heavier than tellurium, r²SCAN's split-off energies were typically 5% under the measured ones (in Carrier and Wei, arXiv:cond-mat/0403409), while its gaps are usually too narrow, and its spin splittings have had only one test against measurement (Sakano et al., arXiv:1205.3005)."}, "notes": ["The bands, and so the gap, were made self-consistent with spin–orbit coupling, with no atom moved.", "The crystal has an inversion, which with time reversal keeps every level twofold, so no band's spins are split.", "The remaining notes are on the crystal's structure and ground state.", "The gap in r²SCAN is typically 20 to 30% too narrow, by our tests."], "structure": {"cell": {"a": 10.961, "b": 3.697, "c": 4.064}, "sites": [["Y", "4c", 0.1014, 0.25, 0.2467], ["O", "4c", 0.0165, 0.25, 0.7449], ["F", "4c", 0.2736, 0.25, 0.5884]], "relaxed_in": "r²SCAN", "starting_structure": "a calculated one from the Alexandria database"}, "values": {"r²SCAN_gap_without_the_coupling_eV": 5.62, "r²SCAN_gap_with_the_coupling_eV": 5.62, "valence_top_at": "Γ", "conduction_bottom_at": "Γ", "valence_spin_splitting_meV": 0, "valence_spin_splitting_coefficient_α_eV_Å": 0, "conduction_spin_splitting_meV": 0, "conduction_spin_splitting_coefficient_α_eV_Å": 0}, "measured": ["Measured on YOF (R-3m): band gap 7.2 eV (powder)."], "ground_state": {"method": "r²SCAN", "program": "dft", "energy_above_hull_meV_per_atom": 19, "magnetic_order": "none"}, "notes_on_the_results": {"notes": ["Without the coupling, neither edge is a threefold level that lies clear of the other bands, so no split-off energy is given.", "The remaining notes are on the crystal's structure and ground state.", "The crystal lies 19 meV per atom above another structure of this formula, a measured one (COD 2106385) in space group R-3m."]}, "run_times": {"this_property": ["r²SCAN+SOC single point with band energies (12 atoms, 60 k-points, with a search for the band edges over many further k-points): 10 s on 16 vCPUs (AMD EPYC)."]}}